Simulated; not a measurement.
{"formula": "Ba3IrO6", "space_group": "C2/m", "property": "magnetic ordering temperature, exchange couplings and magnons", "method": {"name": "r²SCAN linear response, with a classical Monte Carlo", "program": "The DFT code and UppASD 6.0.2", "known_error": "On insulators it came within a fifth of the measured ordering temperature for 10 of 16 in our first test, but within a quarter for only 3 of 11 in a second, where it gave 0.5 to 5 times the measured one."}, "notes": ["These values belong to the calculated collinear order, which may well not be the real one, and another order would have others.", "The spins are turned slightly, with all the electrons free to relax, and the energy is mapped on E = −Σ J e·e over pairs of unit vectors, so a positive J favours parallel spins.", "The response is on a k-mesh of 90 points, with 212 empty bands and a smearing of 0.05 eV.", "The model leaves out anisotropy, which can hold a collinear order against a small gain.", "The Curie–Weiss temperature is much rougher than an ordering temperature, and can have the wrong sign where couplings compete.", "A coupling's neighbours are the number of such pairs that an atom of its first site has, on average.", "With the same couplings, quantum spins S would have mean-field and Curie–Weiss temperatures (S + 1)/S times as large as these classical ones.", "An element's sites are numbered as they come in the structure.", "The values leave out spin–orbit coupling.", "The remaining notes are on the crystal's structure and ground state.", "With spin–orbit coupling a gap in r²SCAN is usually too narrow, so it needn't be nearer the real one than the gap without.", "The magnetic orders were compared without spin–orbit coupling, which is strong on Ir, and can change which is lowest.", "r²SCAN can choose the wrong magnetic order, or give one to a crystal that really has none."], "caution": "Some of these results are doubtful; see the notes after them.", "values": {"neel_temperature_K": null, "mean_field_temperature_K": null, "curie_weiss_temperature_K": -148, "model_keeps_the_order": false, "magnon_bandwidth_meV": null, "mean_spins_with_what_they_induce_μB": {"Ir": 2.89}, "chief_couplings": [{"pair": "Ir–Ir", "distance_Å": 6.07, "neighbours": 6, "spins": "67% opposed", "J_meV": -4.29}, {"pair": "Ir–Ir", "distance_Å": 6.33, "neighbours": 4, "spins": "opposed", "J_meV": -2.33}, {"pair": "Ir–Ir", "distance_Å": 6.33, "neighbours": 2, "spins": "parallel", "J_meV": -1.26}, {"pair": "Ir–Ir", "distance_Å": 8.77, "neighbours": 4, "spins": "parallel", "J_meV": -0.16}, {"pair": "Ir–Ir", "distance_Å": 8.77, "neighbours": 2, "spins": "parallel", "J_meV": -0.05}]}, "structure": {"cell": {"a": 10.491, "b": 6.074, "c": 6.325, "beta": 123.43}, "sites": [["Ba", "2a", 0, 0, 0], ["Ba", "4i", 0.2413, 0, 0.727], ["Ir", "2d", 0, 0.5, 0.5], ["O", "4i", 0.2924, 0, 0.2045], ["O", "8j", 0.054, 0.2756, 0.3451]], "relaxed_in": "r²SCAN", "starting_structure": "a calculated one from the Open Quantum Materials Database"}, "ground_state": {"method": "r²SCAN", "program": "dft", "energy_above_hull_meV_per_atom": 0, "magnetic_order": "antiferromagnetic"}, "notes_on_the_results": {"notes": ["In this calculation it is an insulator. The moments on O1 (0.18 μB) and O2 (0.15 μB) count as induced, and not as spins.", "All of one atom's couplings add up to: Ir +11.5 meV. In such a sum each counts as positive where it favours this order. The model fades them out between 7 and 14 Å, and each sum is of the faded ones, though the chief couplings are given whole. In the model, parallel spins lie 25 meV per spin above this order, with the structure held.", "Cooled in UppASD, the model ends in a spiral or canted state, 1.9 meV per spin below this order. That gain is 24.9% of the cooled state's energy. In that state the Ir–Ir pairs at 6.07 Å that are parallel in this order have a mean cosine of −0.31, and the Ir–Ir pairs at 6.07 Å that are opposed in this order have a mean cosine of −0.59.", "In a classical Monte Carlo (UppASD) the cooled state orders at 27 K, against 59 K in mean field. Since that state isn't the collinear order that was calculated, neither of its temperatures is given as a value. Couplings from small turns may not hold so far from the calculated order, so they suggest only that turning some spins would lower it.", "The remaining notes are on the crystal's structure and ground state.", "Without a U, the gap in r²SCAN of a compound with moments on an open d shell can be several times too narrow."]}, "run_times": {"this_property": ["r²SCAN single point (20 atoms, 48 k-points, spin-polarised, light settings): 12 s on 16 vCPUs (Intel Xeon).", "r²SCAN single point with exchange couplings (20 atoms, 90 k-points, spin-polarised): 5.7 min on 16 vCPUs (Intel Xeon).", "UppASD, classical Heisenberg Monte Carlo temperature scan with the model's ground state (2 spins and 66 couplings per cell, supercells of some thousands of spins): 46 s on 16 vCPUs (AMD EPYC).", "Together these used 1.8 vCPU-hours."]}}